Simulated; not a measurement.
{"series": "XPS lines: interstitial H in a stack of SiO₂ on Si(110), by its depth at interface 1, Si(110) under SiO₂", "what_changes": "its depth. The atom with the hole differs too, as each member says", "about": "These values are gathered from the members' own records, and the series may have further members that aren't given here. A pair of members is compared in the methods that have both. The methods disagree on it if two put it in opposite orders, each by more than any stated margin, and it's otherwise too close to tell if one is within that margin. Signs are counted likewise. A percentage is null where the mean size is within the margin. Agreement between methods doesn't show that they're right.", "quantities": [{"quantity": "the change that the defect makes in an atom's Si 2p binding energy, in eV, with the defect in charge −1", "methods_and_checks": ["XPS binding energies by ΔSCF in VASP 6.6.1, with plane waves to 420 eV and PAW potentials, in the screened hybrid HSE06, the meta-GGA r²SCAN and the GGA PBEsol, each self-consistent. A binding energy is the total energy with one core electron taken from one atom, less the ground state's, with the atoms held. The valence electrons relax about the hole. The hole is spherical and has no spin, and the other core electrons are frozen, so there are no multiplets, spin–orbit splittings, satellites or widths. The structures were relaxed beforehand in our DFT code's HSE06. The runs have the one k-point (¼, ¼, ¼). The electron leaves the cell, and the hole's periodic images are removed by this study's own solution of Komsa and Pasquarello's model, with the layers' calculated optical permittivities. That leaves a lone hole at its nearest interface, with the thick layer on each side going on for ever, and with any layer of under 8.5 Å between them as it is. No layer has free carriers. The defect has the lowest form that a search found near its site, from starts that were built by rule or proposed by learned potentials. It's named as it was built, and its bonds show what it became. Only a few of the added and near atoms have a hole. Most near ones were picked for a bond to an added atom or for the largest change of their potential in our DFT code, so they aren't typical. Each charge has the spin that a search for lower electronic states found in our DFT code, and keeps it with the hole. Of the charges that stayed at the defect, those given are up to three that HSE06 has lowest as the Fermi level crosses the gap of Si, with the one at its top, and the neutral one of a bare O vacancy. None under −4 was tried, and those over +4 only for some impurities and added protons. The defect's own images are removed by that model too, with static permittivities, and its cell is lined up with the clean stack at the far atoms. Each binding energy is calculated as a difference from the same line in a gas, and put on an absolute scale by the measured Si 2p at 107.3 eV in SiH₄ (as given in Ozaki, arXiv:1607.05544, 2016). A shift uses no measured value. The valence edge of Si is its bulk's, at the layer's middle in the clean stack, in each functional's own bands, and a crystal's includes spin–orbit coupling. Its distance from this cell's last filled level is our DFT code's, with r²SCAN's for PBEsol. A measurement from the Fermi level is higher by that level's height over the edge. Against measurements, this study's HSE06 values (r²SCAN's at metals) were off on average by 0.32 eV (28.4%) in 55 shifts of atoms at interfaces or defects (with the right sign in 50 of the 51 of 0.3 eV or more), 0.33 eV (12.1%) in 16 shifts between layers (with the right sign in 16 of the 16 of 0.3 eV or more) and 0.42 eV (42% of a typical shift of 1 eV) in 38 lines counted from another element's or from a metal's Fermi level. Our marks are 25% with nine right signs in ten for each of the first two groups, and 0.5 eV for the third. By those, the first misses. Without GeO₂'s values, whose miss led us to change Ge's PAW file, the first group was 0.29 eV (26.6%) off, and the first misses. 49 more measured values have no calculated one. A measured peak's assignment to a bonding is itself often inferred, and some were measured on another shell, as Ga's and Ge's 3d. Of the shifts in the first two groups, Si's 36 were 0.20 eV (10.8%) off. As a test of the frozen core, HSE06's shifts between gas molecules were set against all-electron ΔSCF in PySCF: Si 2p was, on average over 5 shifts, 0.26 eV (12%) too large. Each value is one atom's, in one small model, and atoms of one bonding differ by a few tenths of an eV in a glass. The core is frozen but for the hole."], "members": [{"member": "interstitial H, 8.4 Å into the Si from interface 1: Si64, 2.6 Å from the defect's centre, with bonds to four Si", "HSE06": -0.56, "PBEsol": -0.46}, {"member": "interstitial H, 8.4 Å into the Si from interface 1: Si80, bonded to the added H, with bonds to four Si and one H", "HSE06": -0.48, "r²SCAN": -0.48, "PBEsol": -0.43}, {"member": "interstitial H, 2.6 Å into the Si from interface 1: Si112, bonded to the added H, with bonds to three Si, one H and one O", "note": "Another record of it has -1.09 in HSE06. Another record of it has -1.06 in r²SCAN. Another record of it has -0.95 in PBEsol.", "HSE06": -1.07, "r²SCAN": -1.04, "PBEsol": -0.93}, {"member": "interstitial H, 2.6 Å into the Si from interface 1: Si117, 4.3 Å from the defect's centre, with bonds to three Si and one O", "HSE06": -0.47, "r²SCAN": -0.45, "PBEsol": -0.39}, {"member": "interstitial H, 0.3 Å into the Si from interface 1: Si115, bonded to the added H, with bonds to three Si, one H and one O", "HSE06": -0.86, "PBEsol": -0.77}, {"member": "interstitial H, 0.3 Å into the Si from interface 1: Si117, 4.9 Å from the defect's centre, with bonds to three Si and one O", "HSE06": -0.29, "r²SCAN": -0.28, "PBEsol": -0.23}, {"member": "interstitial H, 1.1 Å into the amorphous SiO₂ from interface 1: Si112, bonded to the added H, with bonds to two Si, one H and one O", "HSE06": -0.76, "r²SCAN": -0.74, "PBEsol": -0.71}, {"member": "interstitial H, 1.3 Å into the amorphous SiO₂ from interface 1: Si110, bonded to the added H, with bonds to two H and two Si"}, {"member": "interstitial H, 1.3 Å into the amorphous SiO₂ from interface 1: Si112, 5.2 Å from the defect's centre, with bonds to three Si and one O", "PBEsol": -0.3}]}, {"quantity": "the change that the defect makes in an atom's Si 2p binding energy, in eV, with the defect in charge +1", "methods_and_checks": ["XPS binding energies by ΔSCF in VASP 6.6.1, with plane waves to 420 eV and PAW potentials, in the screened hybrid HSE06, the meta-GGA r²SCAN and the GGA PBEsol, each self-consistent. A binding energy is the total energy with one core electron taken from one atom, less the ground state's, with the atoms held. The valence electrons relax about the hole. The hole is spherical and has no spin, and the other core electrons are frozen, so there are no multiplets, spin–orbit splittings, satellites or widths. The structures were relaxed beforehand in our DFT code's HSE06. The runs have the one k-point (¼, ¼, ¼). The electron leaves the cell, and the hole's periodic images are removed by this study's own solution of Komsa and Pasquarello's model, with the layers' calculated optical permittivities. That leaves a lone hole at its nearest interface, with the thick layer on each side going on for ever, and with any layer of under 8.5 Å between them as it is. No layer has free carriers. The defect has the lowest form that a search found near its site, from starts that were built by rule or proposed by learned potentials. It's named as it was built, and its bonds show what it became. Only a few of the added and near atoms have a hole. Most near ones were picked for a bond to an added atom or for the largest change of their potential in our DFT code, so they aren't typical. Each charge has the spin that a search for lower electronic states found in our DFT code, and keeps it with the hole. Of the charges that stayed at the defect, those given are up to three that HSE06 has lowest as the Fermi level crosses the gap of Si, with the one at its top, and the neutral one of a bare O vacancy. None under −4 was tried, and those over +4 only for some impurities and added protons. The defect's own images are removed by that model too, with static permittivities, and its cell is lined up with the clean stack at the far atoms. Each binding energy is calculated as a difference from the same line in a gas, and put on an absolute scale by the measured Si 2p at 107.3 eV in SiH₄ (as given in Ozaki, arXiv:1607.05544, 2016). A shift uses no measured value. The valence edge of Si is its bulk's, at the layer's middle in the clean stack, in each functional's own bands, and a crystal's includes spin–orbit coupling. Its distance from this cell's last filled level is our DFT code's, with r²SCAN's for PBEsol. A measurement from the Fermi level is higher by that level's height over the edge. Against measurements, this study's HSE06 values (r²SCAN's at metals) were off on average by 0.32 eV (28.4%) in 55 shifts of atoms at interfaces or defects (with the right sign in 50 of the 51 of 0.3 eV or more), 0.33 eV (12.1%) in 16 shifts between layers (with the right sign in 16 of the 16 of 0.3 eV or more) and 0.42 eV (42% of a typical shift of 1 eV) in 38 lines counted from another element's or from a metal's Fermi level. Our marks are 25% with nine right signs in ten for each of the first two groups, and 0.5 eV for the third. By those, the first misses. Without GeO₂'s values, whose miss led us to change Ge's PAW file, the first group was 0.29 eV (26.6%) off, and the first misses. 49 more measured values have no calculated one. A measured peak's assignment to a bonding is itself often inferred, and some were measured on another shell, as Ga's and Ge's 3d. Of the shifts in the first two groups, Si's 36 were 0.20 eV (10.8%) off. As a test of the frozen core, HSE06's shifts between gas molecules were set against all-electron ΔSCF in PySCF: Si 2p was, on average over 5 shifts, 0.26 eV (12%) too large. Each value is one atom's, in one small model, and atoms of one bonding differ by a few tenths of an eV in a glass. The core is frozen but for the hole."], "members": [{"member": "interstitial H, 7.8 Å into the Si from interface 1: Si64, bonded to the added H, with bonds to three Si and one H", "HSE06": 1.13}, {"member": "interstitial H, 7.8 Å into the Si from interface 1: Si80, bonded to the added H, with bonds to three Si and one H", "HSE06": 1.1}, {"member": "interstitial H, 1.7 Å into the Si from interface 1: Si112, 3.2 Å from the defect's centre, with bonds to three Si and one O", "HSE06": 0.66, "r²SCAN": 0.62}, {"member": "interstitial H, 1.7 Å into the Si from interface 1: Si117, bonded to the added H, with bonds to two Si, one H and one O", "HSE06": 1.41, "r²SCAN": 1.33}, {"member": "interstitial H, 1.3 Å into the Si from interface 1: Si112, bonded to the added H, with bonds to two Si, one H and one O", "HSE06": 1.38, "r²SCAN": 1.26}, {"member": "interstitial H, 0.6 Å into the Si from interface 1: Si112, bonded to the added H, with bonds to two Si, one H and one O"}, {"member": "interstitial H, 0.1 Å into the amorphous SiO₂ from interface 1: Si115, 5.3 Å from the defect's centre, with bonds to three Si and one O", "HSE06": 0.26, "r²SCAN": 0.24, "PBEsol": 0.2}, {"member": "interstitial H, 0.1 Å into the amorphous SiO₂ from interface 1: Si117, bonded to the added H, with bonds to two Si, one H and one O", "HSE06": 0.97, "r²SCAN": 0.94, "PBEsol": 0.79}, {"member": "interstitial H, 0.1 Å into the amorphous SiO₂ from interface 1: Si110, 4.2 Å from the defect's centre, with bonds to three Si and one H", "note": "With the defect in charge +1, O161 lies 1.3 Å from its own site in the clean stack.", "HSE06": 0.44, "r²SCAN": 0.43, "PBEsol": 0.4}, {"member": "interstitial H, 0.1 Å into the amorphous SiO₂ from interface 1: Si112, bonded to the added H, with bonds to two Si, one H and one O", "note": "With the defect in charge +1, O161 lies 1.3 Å from its own site in the clean stack.", "HSE06": 0.98, "r²SCAN": 0.94}]}, {"quantity": "the change that the defect makes in an atom's O 1s binding energy, in eV, with the defect in charge −1", "methods_and_checks": ["XPS binding energies by ΔSCF in VASP 6.6.1, with plane waves to 420 eV and PAW potentials, in the screened hybrid HSE06, the meta-GGA r²SCAN and the GGA PBEsol, each self-consistent. A binding energy is the total energy with one core electron taken from one atom, less the ground state's, with the atoms held. The valence electrons relax about the hole. The hole is spherical and has no spin, and the other core electrons are frozen, so there are no multiplets, spin–orbit splittings, satellites or widths. The structures were relaxed beforehand in our DFT code's HSE06. The runs have the one k-point (¼, ¼, ¼). The electron leaves the cell, and the hole's periodic images are removed by this study's own solution of Komsa and Pasquarello's model, with the layers' calculated optical permittivities. That leaves a lone hole at its nearest interface, with the thick layer on each side going on for ever, and with any layer of under 8.5 Å between them as it is. No layer has free carriers. The defect has the lowest form that a search found near its site, from starts that were built by rule or proposed by learned potentials. It's named as it was built, and its bonds show what it became. Only a few of the added and near atoms have a hole. Most near ones were picked for a bond to an added atom or for the largest change of their potential in our DFT code, so they aren't typical. Each charge has the spin that a search for lower electronic states found in our DFT code, and keeps it with the hole. Of the charges that stayed at the defect, those given are up to three that HSE06 has lowest as the Fermi level crosses the gap of Si, with the one at its top, and the neutral one of a bare O vacancy. None under −4 was tried, and those over +4 only for some impurities and added protons. The defect's own images are removed by that model too, with static permittivities, and its cell is lined up with the clean stack at the far atoms. Each binding energy is calculated as a difference from the same line in a gas, and put on an absolute scale by the measured O 1s at 539.9 eV in H₂O (as given in Huang, J. Chem. Theory Comput., 20, 7990, 2024). A shift uses no measured value. The valence edge of Si is its bulk's, at the layer's middle in the clean stack, in each functional's own bands, and a crystal's includes spin–orbit coupling. Its distance from this cell's last filled level is our DFT code's, with r²SCAN's for PBEsol. A measurement from the Fermi level is higher by that level's height over the edge. Against measurements, this study's HSE06 values (r²SCAN's at metals) were off on average by 0.32 eV (28.4%) in 55 shifts of atoms at interfaces or defects (with the right sign in 50 of the 51 of 0.3 eV or more), 0.33 eV (12.1%) in 16 shifts between layers (with the right sign in 16 of the 16 of 0.3 eV or more) and 0.42 eV (42% of a typical shift of 1 eV) in 38 lines counted from another element's or from a metal's Fermi level. Our marks are 25% with nine right signs in ten for each of the first two groups, and 0.5 eV for the third. By those, the first misses. Without GeO₂'s values, whose miss led us to change Ge's PAW file, the first group was 0.29 eV (26.6%) off, and the first misses. 49 more measured values have no calculated one. A measured peak's assignment to a bonding is itself often inferred, and some were measured on another shell, as Ga's and Ge's 3d. Of the shifts in the first two groups, O's 12 were 0.50 eV (32.1%) off. As a test of the frozen core, HSE06's shifts between gas molecules were set against all-electron ΔSCF in PySCF: O 1s was, on average over 15 shifts, 0.02 eV (1%) off. Each value is one atom's, in one small model, and atoms of one bonding differ by a few tenths of an eV in a glass. The core is frozen but for the hole."], "members": [{"member": "interstitial H, 2.6 Å into the Si from interface 1: O161, 3.4 Å from the defect's centre, with bonds to two Si", "note": "Another record of it has -1.2 in r²SCAN. Another record of it has -1.07 in PBEsol.", "HSE06": -1.22, "r²SCAN": -1.17, "PBEsol": -1.05}, {"member": "interstitial H, 0.3 Å into the Si from interface 1: O205, 5.9 Å from the defect's centre, with bonds to two Si", "HSE06": -0.23, "r²SCAN": -0.22, "PBEsol": -0.18}, {"member": "interstitial H, 1.1 Å into the amorphous SiO₂ from interface 1: O197, 2.9 Å from the defect's centre, with bonds to two Si", "HSE06": -0.61, "r²SCAN": -0.6}, {"member": "interstitial H, 1.3 Å into the amorphous SiO₂ from interface 1: O161, 3.8 Å from the defect's centre, with bonds to two Si"}]}, {"quantity": "the change that the defect makes in an atom's O 1s binding energy, in eV, with the defect in charge +1", "methods_and_checks": ["XPS binding energies by ΔSCF in VASP 6.6.1, with plane waves to 420 eV and PAW potentials, in the screened hybrid HSE06, the meta-GGA r²SCAN and the GGA PBEsol, each self-consistent. A binding energy is the total energy with one core electron taken from one atom, less the ground state's, with the atoms held. The valence electrons relax about the hole. The hole is spherical and has no spin, and the other core electrons are frozen, so there are no multiplets, spin–orbit splittings, satellites or widths. The structures were relaxed beforehand in our DFT code's HSE06. The runs have the one k-point (¼, ¼, ¼). The electron leaves the cell, and the hole's periodic images are removed by this study's own solution of Komsa and Pasquarello's model, with the layers' calculated optical permittivities. That leaves a lone hole at its nearest interface, with the thick layer on each side going on for ever, and with any layer of under 8.5 Å between them as it is. No layer has free carriers. The defect has the lowest form that a search found near its site, from starts that were built by rule or proposed by learned potentials. It's named as it was built, and its bonds show what it became. Only a few of the added and near atoms have a hole. Most near ones were picked for a bond to an added atom or for the largest change of their potential in our DFT code, so they aren't typical. Each charge has the spin that a search for lower electronic states found in our DFT code, and keeps it with the hole. Of the charges that stayed at the defect, those given are up to three that HSE06 has lowest as the Fermi level crosses the gap of Si, with the one at its top, and the neutral one of a bare O vacancy. None under −4 was tried, and those over +4 only for some impurities and added protons. The defect's own images are removed by that model too, with static permittivities, and its cell is lined up with the clean stack at the far atoms. Each binding energy is calculated as a difference from the same line in a gas, and put on an absolute scale by the measured O 1s at 539.9 eV in H₂O (as given in Huang, J. Chem. Theory Comput., 20, 7990, 2024). A shift uses no measured value. The valence edge of Si is its bulk's, at the layer's middle in the clean stack, in each functional's own bands, and a crystal's includes spin–orbit coupling. Its distance from this cell's last filled level is our DFT code's, with r²SCAN's for PBEsol. A measurement from the Fermi level is higher by that level's height over the edge. Against measurements, this study's HSE06 values (r²SCAN's at metals) were off on average by 0.32 eV (28.4%) in 55 shifts of atoms at interfaces or defects (with the right sign in 50 of the 51 of 0.3 eV or more), 0.33 eV (12.1%) in 16 shifts between layers (with the right sign in 16 of the 16 of 0.3 eV or more) and 0.42 eV (42% of a typical shift of 1 eV) in 38 lines counted from another element's or from a metal's Fermi level. Our marks are 25% with nine right signs in ten for each of the first two groups, and 0.5 eV for the third. By those, the first misses. Without GeO₂'s values, whose miss led us to change Ge's PAW file, the first group was 0.29 eV (26.6%) off, and the first misses. 49 more measured values have no calculated one. A measured peak's assignment to a bonding is itself often inferred, and some were measured on another shell, as Ga's and Ge's 3d. Of the shifts in the first two groups, O's 12 were 0.50 eV (32.1%) off. As a test of the frozen core, HSE06's shifts between gas molecules were set against all-electron ΔSCF in PySCF: O 1s was, on average over 15 shifts, 0.02 eV (1%) off. Each value is one atom's, in one small model, and atoms of one bonding differ by a few tenths of an eV in a glass. The core is frozen but for the hole."], "members": [{"member": "interstitial H, 1.7 Å into the Si from interface 1: O161, 3.7 Å from the defect's centre, with bonds to two Si", "HSE06": 0.63, "r²SCAN": 0.59, "PBEsol": 0.53}, {"member": "interstitial H, 1.3 Å into the Si from interface 1: O161, 2.5 Å from the defect's centre, with bonds to two Si", "HSE06": 1.02, "r²SCAN": 0.98, "PBEsol": 0.86}, {"member": "interstitial H, 0.6 Å into the Si from interface 1: O197, 2.4 Å from the defect's centre, with bonds to two Si", "r²SCAN": 0.8}, {"member": "interstitial H, 0.1 Å into the amorphous SiO₂ from interface 1: O205, 2.5 Å from the defect's centre, with bonds to three Si", "HSE06": 2.27, "r²SCAN": 2.2, "PBEsol": 2.05}, {"member": "interstitial H, 0.1 Å into the amorphous SiO₂ from interface 1: O161, 2.4 Å from the defect's centre, with bonds to three Si", "note": "With the defect in charge +1, O161 lies 1.3 Å from its own site in the clean stack.", "HSE06": 2.39, "r²SCAN": 2.33}]}]}